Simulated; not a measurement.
{"formula": "Cu3InTe4", "space_group": "P-4m2", "property": "optical response and colour of a metal", "method": {"name": "r²SCAN+rVV10", "program": "dft", "known_error": "In our tests on 21 metals, its reflectance near 633 nm missed the measured one by 4 percentage points in the median, but by 19 to 28 in copper, TiN and AuAl₂, and in an earlier test by 38 in VN."}, "notes": ["The spectrum is that of independent particles, without local fields or spin–orbit coupling. The free electrons' damping isn't calculated, but taken as 0.1 eV. The transitions between bands are smeared by 0.1 eV, and their lifetimes, which would smooth peaks and dips, are left out.", "A reflectance is a flat surface's at normal incidence, and the colour is that of its mirror reflection in daylight. They and ε are means over polarisations. The film is free-standing and has that mean ε, and the sunlight is AM1.5G. The sphere is far smaller than the wavelength, and a value for a range is a mean over photon energy. The dip is the lowest clear local minimum from 390 to 750 nm, and its place is only rough.", "r²SCAN+rVV10 puts the filled d bands of Cu too high, so any transitions from them begin too low, in a true metal by some tenths of an eV.", "The lowest plasmon is taken as the first energy at which ε₁ rises through zero with an ε₂ under 2, or under 5 if that zero is sharp. The strongest peak of energy loss can lie far higher. Over 8 eV ε₁ often grazes zero, so the plasmon can be many eV wide, and another zero could have counted. Its energy hasn't been tested against measurement."], "structure": {"cell": {"a": 4.262, "c": 11.912}, "sites": [["Cu", "1a", 0, 0, 0], ["Cu", "2f", 0.5, 0.5, 0.2309], ["In", "1d", 0, 0, 0.5], ["Te", "2g", 0, 0.5, 0.114], ["Te", "2g", 0, 0.5, 0.6521]], "relaxed_in": "r²SCAN+rVV10", "starting_structure": "a calculated one from the Alexandria database"}, "values": {"unscreened_plasma_energy_of_free_electrons_eV": 3.05, "least_unscreened_plasma_energy_over_polarisations_eV": 1.99, "polarisation_of_plasmon_and_onset": "across c", "lowest_plasmon_eV": 14.85, "interband_onset_eV": null, "reflectance_percent": {"450 nm": 20, "550 nm": 23, "633 nm": 20, "650 nm": 20}, "permittivity_at_633_nm": {"ε1": 2.9, "ε2": 4.0}, "dip_in_reflectance": {"wavelength_nm": 460, "reflectance_percent": 19}, "interband_ε2": {"0.5 eV": 46, "0.75 eV": 20, "1 eV": 12, "1.25 eV": 6.7, "1.5 eV": 3.9, "2 eV": 3.8, "3 eV": 4.8, "5 eV": 11}, "colour_CIELAB": {"L*": 54, "a*": -6, "b*": 2, "C*": 7}, "sunlight_absorbed_by_an_opaque_piece_percent": 60, "daylight_through_a_10_nm_film_percent": 63, "width_of_hyperbolic_range_eV": 0.0, "absorption_of_a_small_sphere_in_water_um2_per_um3": {"400 to 700 nm": 13, "700 to 1350 nm": 19}, "mean_interband_ε2_from_800_to_2500_nm": 15}, "ground_state": {"method": "r²SCAN+rVV10", "program": "dft", "energy_above_hull_meV_per_atom": 36, "magnetic_order": "none"}, "notes_on_the_results": {"notes": ["The free electrons' plasma energy is 3.05 eV (3.5 across c and 2.0 along c). The plasmon is given for light polarised across c, where the crystal conducts best. That polarisation's ε₁ first rises through zero at 1.65 eV, but with an ε₂ of 2.7 that is too damped to count as a plasmon. With such a loss a zero counts only if its width is under a fifth of its energy, and this one's width is 0.36 eV. The lowest zero that is sharp, or has little loss, is the plasmon at 14.85 eV.", "Up to 8 eV, the mean ε₂ of the transitions between bands has local peaks of 5.2 at 2.4 eV and 11 at 5.0 eV. For light polarised across c, the ε₂ of the transitions between bands is already over 1 at 0.3 eV, the lowest energy that is looked at, so no onset is given. A clear window, in which it stays under 1 just above the plasmon, is looked for only where the plasmon lies under 5 eV.", "At 633 nm, by axis, ε is 3.0 + 3.1i across c and 2.7 + 5.8i along c. Depending on the polarisation, it reflects 16% across c and 27% along c, a contrast of 10 points by the unrounded values.", "Between 0.5 and 5 eV, a small sphere of it in water absorbs with its most prominent peak at 1.48 eV, where its cross-section for each volume is 37 μm² per μm³ and ε is −2.7 + 3.5i for the polarisation that absorbs most. The sphere's plasmon needs ε₁ near −3.5 and a small ε₂.", "From 5.33 eV to 5.98 eV, ε₁ is negative for one polarisation and positive for another, and that is the widest of several such stretches. But to count as hyperbolic it has to be larger in size than ε₂ in both, and no such range is 0.05 eV wide. Within that stretch it comes nearest at 5.44 eV, where ε is −0.71 + 8.2i across c and 0.70 + 6.7i along c."]}, "run_times": {"this_property": ["r²SCAN+rVV10 single point with independent-particle optics (8 atoms, 294 k-points, 147-point k-mesh for the optics, 128 bands, k·p interpolation between the k-points): 82 s on 4 vCPUs (AMD EPYC)."]}}